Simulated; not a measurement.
{"formula": "Ti2Co2Ir2ZnIn", "space_group": "P-4m2", "property": "plasma frequency and Fermi velocity", "method": {"name": "r²SCAN", "program": "The DFT code and BoltzTraP2 26.3.1", "known_error": "In our tests on 28 metals, its plasma frequencies missed the measured ones by 13% in the median and were mostly too high, most of all in the magnets Fe and FeSn, at 1.7 and 2.6 times the measured."}, "notes": ["BoltzTraP2 interpolated the bands from 324 irreducible k-points. The sums over the Fermi surface are at 300 K, without spin–orbit coupling. The plasma frequency is Drude's, unscreened. All electrons are taken to have one mean free path λ, which isn't calculated. Correlations that make electrons heavier are left out.", "These are the figures of the magnetic order that is given, and can change much with that order.", "The remaining notes are on the crystal's structure and ground state.", "r²SCAN puts the magnetic metals Cr, Fe and Co too low in energy beside many of their compounds, so one that has been made can seem unstable, most of all where that element is among its competing phases.", "r²SCAN can give a metal moments that are too large, or that the real one lacks, and can choose the wrong order."], "structure": {"cell": {"a": 4.313, "c": 6.111}, "sites": [["Ti", "1a", 0, 0, 0], ["Ti", "1c", 0.5, 0.5, 0.5], ["Co", "2g", 0, 0.5, 0.2385], ["Ir", "2g", 0, 0.5, 0.7602], ["Zn", "1b", 0.5, 0.5, 0], ["In", "1d", 0, 0, 0.5]], "relaxed_in": "r²SCAN", "starting_structure": "a calculated one from the Open Quantum Materials Database"}, "values": {"plasma_frequency_eV": 3.72, "rms_fermi_velocity_1e5_m_per_s": 5.09, "resistivity_times_mean_free_path_1e-16_ohm_m2": 18.3, "lowest_plasma_frequency_eV": 3.58, "highest_plasma_frequency_eV": 3.79, "resistivity_times_mean_free_path_along_best_axis_1e-16_ohm_m2": 18.2, "resistivity_times_mean_free_path_along_worst_axis_1e-16_ohm_m2": 18.4}, "ground_state": {"method": "r²SCAN", "program": "dft", "energy_above_hull_meV_per_atom": 18, "magnetic_order": "antiferromagnetic"}, "notes_on_the_results": {"notes": ["The plasma frequency is 3.79 eV in the ab plane and 3.58 along c, with a root mean square of 3.72. On their own k-mesh, these sums have 0.29 states per eV and atom at the Fermi level.", "The resistivity times λ is 18.2 × 10⁻¹⁶ Ω m² in the ab plane and 18.4 along c, with a harmonic mean of 18.3."]}, "run_times": {"this_property": ["r²SCAN single point with band energies, 3 runs (8 atoms, 768 k-points, spin-polarised): from 24 s (bands at 123 k-points) to 51 s (bands at 320 k-points) on 16 vCPUs (AMD EPYC), summing to 1.9 min.", "BoltzTraP2, band interpolation and Boltzmann transport, 2 runs (8 atoms, 8 bands): 6 s (123 irreducible k-points) and 7 s (324 irreducible k-points) on 4 vCPUs (AMD EPYC).", "Together these used 30 vCPU-minutes."]}}